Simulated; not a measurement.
{"formula": "Ta3S4", "space_group": "P6_3/m", "property": "Raman spectrum", "method": {"name": "harmonic modes at Γ, from force constants by perturbation theory in r²SCAN", "program": "The DFT code, with our own scripts for the modes and their symmetries", "known_error": "In our tests on 8 metals, half of 23 measured Raman lines were met within 2.1%, but three were 13 to 15% off."}, "notes": ["Only a few kinds of bond are examined in naming a mode's motion, so it may also stretch others.", "The lines' areas aren't calculated.", "The k-points can move a metal's low modes far: in our tests a denser mesh raised one by half in one metal, and made a large imaginary one real in another.", "The values leave out spin–orbit coupling."], "caution": "Some of these results are doubtful; see the notes after them.", "structure": {"cell": {"a": 9.634, "c": 3.34}, "sites": [["Ta", "6h", 0.4846, 0.1099, 0.25], ["S", "2c", "1/3", "2/3", 0.25], ["S", "6h", 0.3461, 0.2851, 0.25]], "relaxed_in": "r²SCAN", "starting_structure": "a calculated one from the Open Quantum Materials Database"}, "values": {"lines_allowed_by_symmetry": 11, "strongest_line_cm-1": null, "strongest_line_percent_of_area": null, "strongest_line_efficiency_1e-9_per_cm_per_sr": null, "total_efficiency_1e-9_per_cm_per_sr": null, "lines": [{"frequency_cm-1": 118, "symmetry": "E2g", "kinetic_energy_and_motion": "Ta 82%, S 18%"}, {"frequency_cm-1": 128, "symmetry": "E1g", "kinetic_energy_and_motion": "Ta 82%, S 18%"}, {"frequency_cm-1": 139, "symmetry": "E2g", "kinetic_energy_and_motion": "Ta 80%, S 20%"}, {"frequency_cm-1": 141, "symmetry": "Ag", "kinetic_energy_and_motion": "Ta 85%"}, {"frequency_cm-1": 175, "symmetry": "Ag", "kinetic_energy_and_motion": "Ta 93%"}, {"frequency_cm-1": 271, "symmetry": "E2g", "kinetic_energy_and_motion": "S 72%, Ta 28%; stretches Ta–S"}, {"frequency_cm-1": 288, "symmetry": "Ag", "kinetic_energy_and_motion": "S 86%"}, {"frequency_cm-1": 289, "symmetry": "E1g", "kinetic_energy_and_motion": "S 82%, Ta 18%"}, {"frequency_cm-1": 335, "symmetry": "E2g", "kinetic_energy_and_motion": "S 95%; stretches Ta–S"}, {"frequency_cm-1": 366, "symmetry": "Ag", "kinetic_energy_and_motion": "S 92%; stretches Ta–S"}, {"frequency_cm-1": 373, "symmetry": "E2g", "kinetic_energy_and_motion": "S 95%; stretches Ta–S"}], "optical_modes_by_where_symmetry_allows_them": {"Raman": "4Ag + 2E1g + 5E2g", "infrared": "2Au + 4E1u", "neither Raman nor infrared": "3Bg + 4Bu + 2E2u"}}, "ground_state": {"method": "r²SCAN", "program": "dft", "energy_above_hull_meV_per_atom": 22, "magnetic_order": "none"}, "notes_on_the_results": {"notes": ["In r²SCAN the crystal has no gap, so any laser would be in resonance.", "A separate calculation of its harmonic spectrum, by frozen waves, found no imaginary mode at its own wavevectors."]}, "run_times": {"this_property": ["r²SCAN DFPT Γ-point phonons with their ground state (14 atoms, 375 k-points): 16 min on 16 vCPUs (Intel Xeon)."]}}